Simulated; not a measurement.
{"formula": "Sr2Pd4GaSi3", "space_group": "P-4m2", "property": "plasma frequency and Fermi velocity", "method": {"name": "r²SCAN", "program": "The DFT code and BoltzTraP2 26.3.1", "known_error": "In our tests on 28 metals, its plasma frequencies missed the measured ones by 13% in the median and were mostly too high, most of all in the magnets Fe and FeSn, at 1.7 and 2.6 times the measured."}, "notes": ["BoltzTraP2 interpolated the bands from 660 irreducible k-points. The sums over the Fermi surface are at 300 K, without spin–orbit coupling. The plasma frequency is Drude's, unscreened. All electrons are taken to have one mean free path λ, which isn't calculated. Correlations that make electrons heavier are left out."], "structure": {"cell": {"a": 4.334, "c": 10.015}, "sites": [["Sr", "2g", 0, 0.5, 0.2508], ["Pd", "1a", 0, 0, 0], ["Pd", "1b", 0.5, 0.5, 0], ["Pd", "2g", 0, 0.5, 0.6314], ["Ga", "1c", 0.5, 0.5, 0.5], ["Si", "1d", 0, 0, 0.5], ["Si", "2g", 0, 0.5, 0.8798]], "relaxed_in": "r²SCAN", "starting_structure": "a calculated one from the Alexandria database"}, "values": {"plasma_frequency_eV": 4.73, "rms_fermi_velocity_1e5_m_per_s": 5.66, "resistivity_times_mean_free_path_1e-16_ohm_m2": 12.9, "lowest_plasma_frequency_eV": 3.6, "highest_plasma_frequency_eV": 5.21, "resistivity_times_mean_free_path_along_best_axis_1e-16_ohm_m2": 10.3, "resistivity_times_mean_free_path_along_worst_axis_1e-16_ohm_m2": 25.4}, "ground_state": {"method": "r²SCAN", "program": "dft", "energy_above_hull_meV_per_atom": 20, "magnetic_order": "none"}, "notes_on_the_results": {"notes": ["The plasma frequency is 5.21 eV in the ab plane and 3.60 along c, with a root mean square of 4.73. On their own k-mesh, these sums have 0.50 states per eV and atom at the Fermi level.", "The resistivity times λ is 10.3 × 10⁻¹⁶ Ω m² in the ab plane and 25.4 along c, with a harmonic mean of 12.9."]}, "run_times": {"this_property": ["r²SCAN single point with band energies (10 atoms, 256 k-points, bands at 50 k-points): 23 s on 4 vCPUs (AMD EPYC).", "r²SCAN single point with band energies, 6 runs (10 atoms, 256 k-points): from 15 s (bands at 126 k-points) to 34 s (bands at 660 k-points) on 16 vCPUs (AMD EPYC), summing to 2.4 min.", "BoltzTraP2, band interpolation and Boltzmann transport, 4 runs (10 atoms, 8 bands): from 6 s (50 irreducible k-points) to 9 s (276 irreducible k-points) on 4 vCPUs (AMD EPYC), summing to 30 s.", "Together these used 42 vCPU-minutes."]}}